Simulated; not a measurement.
{"formula": "HgAsP", "space_group": "P1", "property": "relaxed structure and formation energy", "method": {"name": "r²SCAN", "program": "dft", "known_error": "On compounds other than oxides and halides in our tests, it missed measured formation enthalpies by 0.06 eV per atom and volumes by 1.6% on average. Its competing phases and elements may have used any of our builds. Put on one zero, their energies agreed within 0.13 meV per atom in nine of ten, but about one magnetic run in fifty ended in another state."}, "notes": ["A learned potential took the relaxation's first steps, and DFT finished it. No distortion of lower symmetry was looked for, except any that an order of spins or orbitals brings, so the crystal may be unstable against one.", "The values with spin–orbit coupling rest on a further run, with no atom moved. All the others leave it out.", "The hull is built from a list of measured and predicted phases of these elements, in the same method. Most of those were relaxed by a learned potential and then loosely by DFT, which in a few left the potential's cell as it was.", "A label such as Hg1 counts that element's sites, in the structure's order.", "Our list of phases has no other structure of this formula, so none was compared."], "caution": "Some of these results are doubtful; see the notes after them.", "structure": {"cell": {"a": 4.883, "b": 5.065, "c": 6.478, "alpha": 73.37, "beta": 75.66, "gamma": 72.63}, "sites": [["Hg", "1a", 0, 0, 0], ["Hg", "1a", 0.4805, 0.4806, 0.0068], ["As", "1a", 0.6725, 0.7493, 0.3353], ["As", "1a", 0.6965, 0.9889, 0.6137], ["P", "1a", 0.0011, 0.3004, 0.4091], ["P", "1a", 0.2326, 0.3051, 0.6615]], "relaxed_in": "r²SCAN", "before_relaxation": {"source": "a calculated one from the Alexandria database", "space_group": "P1", "cell": {"a": 4.886, "b": 5.091, "c": 6.568, "alpha": 73.31, "beta": 75.77, "gamma": 73.37}, "sites": [["Hg", "1a", 0, 0, 0], ["Hg", "1a", 0.4813, 0.4809, 0.0097], ["As", "1a", 0.6714, 0.741, 0.3406], ["As", "1a", 0.7012, 0.9839, 0.6174], ["P", "1a", 0.01, 0.2975, 0.4084], ["P", "1a", 0.2404, 0.3072, 0.6583]]}}, "values": {"formation_energy_eV_per_atom": 0.078, "energy_above_hull_meV_per_atom": 83, "cohesive_energy_eV_per_atom": 2.16, "band_gap_eV": 0.34, "gap_is_direct": false, "least_direct_gap_eV": 0.48, "density_g_per_cm3": 7.06, "volume_Å3_per_atom": 24.03, "magnetic_order": "none", "formation_energy_with_spin_orbit_eV_per_atom": 0.076, "band_gap_with_spin_orbit_eV": 0.26, "least_direct_gap_with_spin_orbit_eV": 0.39, "dimensions_of_bonding": 3, "is_polar": true, "nearest_neighbours_Å": {"P–P": 2.21, "As–P": 2.36, "Hg–P": 2.52, "Hg–Hg": 2.95}, "neighbours": {"Hg1": "1 P at 2.52 Å, 2 As at 2.61 and 3.23 Å and 2 Hg at 2.95 Å [HgPAs₂, with angles of 75, 99 and 170°; 1 more As at 3.69 Å]", "Hg2": "2 Hg at 2.95 Å, 2 P at 3.16 and 3.22 Å and 2 As at 3.27 and 3.28 Å [HgP₂As₂, all to one side, with angles of 86 to 172°; 1 more As at 3.68 Å]", "As1": "1 P at 2.36 Å, 1 As at 2.49 Å and 2 Hg at 2.61 and 3.27 Å", "As2": "2 P at 2.36 and 2.38 Å, 1 As at 2.49 Å and 2 Hg at 3.23 and 3.28 Å", "P1": "1 P at 2.21 Å, 2 As at 2.36 and 2.38 Å and 1 Hg at 3.16 Å", "P2": "1 P at 2.21 Å, 1 As at 2.36 Å and 2 Hg at 2.52 and 3.22 Å"}, "lowest_mixture_of_other_formulas": [{"formula": "HgP2", "space_group": "Pna2_1", "share_of_atoms": 0.5, "formation_energy_eV_per_atom": -0.01, "structure_is_by_analogy": true}, {"formula": "As", "share_of_atoms": 0.333}, {"formula": "Hg", "share_of_atoms": 0.167}], "energy_above_that_mixture_meV_per_atom": 83}, "notes_on_the_results": {"notes": ["With a gap as narrow as this crystal's, r²SCAN can put the wrong valley lowest, as it does in Ge.", "The formation energy is relative to solid Hg, black As (not its usual form) and black P (measured enthalpies usually start from red P or else from white P, which lies higher).", "No moments survive from a start with parallel spins.", "The band gap is indirect, from a point near k = (0.42, 0.42, 0.23) to the zone-boundary point k = (0.5, 0.5, 0.5). At their nearest, the two edges' k-points lie 0.26 Å⁻¹ apart. The least direct gap lies at a point near k = (0.41, 0.41, 0.51). Here k is in the reciprocal axes of the conventional cell.", "Spin–orbit coupling changes the gap by at most a third, and on average narrows the direct gaps by under a third of the least one, so the bands are taken not to be inverted by it.", "In r²SCAN, a gap as narrow as this crystal's is often half the real one, or less."]}, "run_times": {"relaxation_and_ground_state": ["The learned potential PET-MAD, first guess at the structure, which DFT may not use (6 atoms): 11 s on 4 vCPUs (AMD EPYC).", "r²SCAN single point, 3 runs (6 atoms): from 12 s (90 k-points) to 22 s (288 k-points) on 4 vCPUs (AMD EPYC), summing to 50 s.", "r²SCAN single point (6 atoms, 384 k-points): 14 s on 16 vCPUs (AMD EPYC).", "r²SCAN relaxation (6 atoms, 120 k-points, 8 steps): 13 s on 16 vCPUs (AMD EPYC).", "r²SCAN single point with band energies (6 atoms, 168 k-points, bands at 446 k-points): 13 s on 16 vCPUs (AMD EPYC).", "r²SCAN single point with band energies, 3 runs (6 atoms, 168 k-points): from 17 s (bands at 15 k-points) to 25 s (bands at 110 k-points) on 4 vCPUs (AMD EPYC), summing to 66 s.", "r²SCAN+SOC single point with band energies, 2 runs (6 atoms, 90 k-points): 11 s (bands at 16 k-points) and 14 s (with a search for the band edges over many further k-points) on 16 vCPUs (AMD EPYC).", "Together these used 26 vCPU-minutes."]}}